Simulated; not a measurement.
{"formula": "Ca8Pd2Bi", "space_group": "C2/m", "property": "electric field gradients and quadrupole couplings", "method": {"name": "r²SCAN", "program": "our DFT code", "known_error": "In our tests on 74 crystals, 83 quadrupole couplings of various elements lay typically 10% from the measured ones, and within 25% four times in five, though small ones can be far off."}, "notes": ["The gradients are for atoms at rest. Vzz is the tensor's principal value of largest size. A coupling is the size of eQVzz/h, for the isotope's tabulated quadrupole moment Q (Stone, IAEA, INDC(NDS)-0833, 2021, and for Bi arXiv:2503.19488). A site's number counts its element's sites in the structure's order. The gradients are calculated with harder PAW data than usual, which can change the gradients at elements other than Bi by about a tenth.", "Spin–orbit coupling is left out, which can move the gradients at and beside Bi. In our tests it moved some heavy elements' by next to nothing, and Bi's in Bi₂Se₃ by over half.", "The gradient at Pd is what is left of large parts that cancel. In our repeats of gradients over 0.3 × 10²¹ V/m² that passed our other checks, our DFT code's and VASP's sizes differed by over a quarter at 3 of 36 sites of Pd and 12 of 55 of Pt."], "caution": "Some of these results are doubtful; see the notes after them.", "values": {"sites": {"Ca1": {"Vzz_1e21_V_per_m2": 2.7, "asymmetry": 1.0, "isotope": "43Ca", "quadrupole_coupling_size_MHz": 2.66, "highest_NQR_line_MHz": 0.509}, "Ca2": {"Vzz_1e21_V_per_m2": 1.99, "asymmetry": 0.22, "isotope": "43Ca", "quadrupole_coupling_size_MHz": 1.96, "highest_NQR_line_MHz": 0.418}, "Ca3": {"Vzz_1e21_V_per_m2": -2.86, "asymmetry": 0.66, "isotope": "43Ca", "quadrupole_coupling_size_MHz": 2.82, "highest_NQR_line_MHz": 0.576}, "Pd": {"Vzz_1e21_V_per_m2": -3.33, "asymmetry": 0.26, "isotope": "105Pd", "quadrupole_coupling_size_MHz": 53.1, "highest_NQR_line_MHz": 15.7}, "Bi": {"Vzz_1e21_V_per_m2": 31.6, "asymmetry": 0.52, "Vzz_axis": "along c", "isotope": "209Bi", "quadrupole_coupling_size_MHz": 322, "highest_NQR_line_MHz": 52.5}}}, "structure": {"cell": {"a": 9.274, "b": 13.685, "c": 5.672, "beta": 103.72}, "sites": [["Ca", "4g", 0, 0.2436, 0], ["Ca", "4i", 0.3814, 0, 0.2001], ["Ca", "8j", 0.1993, 0.1346, 0.5855], ["Pd", "4h", 0, 0.3141, 0.5], ["Bi", "2a", 0, 0, 0]], "relaxed_in": "r²SCAN", "starting_structure": "a calculated one from the Alexandria database"}, "ground_state": {"method": "r²SCAN", "program": "our DFT code", "energy_above_hull_meV_per_atom": 91, "magnetic_order": "none"}, "notes_on_the_results": {"notes": ["By Löwdin's projections, Bi's p orbital along the axis of Vzz holds 1.34 electrons, and the two across it 1.43 each on average. These counts move charge from anions to cations, so they compare only between sites with like neighbours, and to about 0.03 electron. In our tests an imbalance of under 0.2 electron followed the gradient poorly.", "At Ca1, Ca2, Ca3 and Pd, a coarser mesh of k-points may change the gradient by up to a quarter, or by 0.04 × 10²¹ V/m² where it is small.", "Where the asymmetry is near 1, Vzz's sign and axis say little."]}, "run_times": {"this_property": ["Our DFT code, r²SCAN single point with electric field gradients, 2 runs (11 atoms, 800 eV cutoff): 60 s (288 k-points) and 85 s (588 k-points) on 16 vCPUs (AMD EPYC).", "Our DFT code, r²SCAN single point (11 atoms, 288 k-points): 23 s on 16 vCPUs (AMD EPYC).", "Together these used 45 vCPU-minutes."]}}